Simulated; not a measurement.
{"formula": "C6H4Cl2N2NiO", "space_group": "P2/c", "property": "orbital make-up of the electronic states", "method": {"name": "r²SCAN+rVV10, with Löwdin's projections of the states", "program": "our DFT code", "known_error": "In our tests on 61 crystals, our DFT code and VASP agreed within 0.05 eV on a centre and 1 point on a share nine times in ten, but another choice of orbitals often changes a share by 10 to 60% of itself, and typically moves a centre by 0.1 eV, or by 0.3 for an early metal's d and 0.7 for a metal's p."}, "notes": ["Our DFT code projects the states on free atoms' orbitals, made orthogonal by Löwdin's method, and our own script averages over energy, so counts and shares are approximate.", "A shell's centre is the mean energy of the middle 80% of its filled states, over all its element's atoms, and its marks are the means around their 10% and 90% points. Its count includes its share of the bonds, so a formally empty shell has one too.", "Energies are from the valence-band top, and states are counted down to −12 eV. A shell may have gaps between its marks, so its centre is a mean and needn't be a level. Weight in a distant band can pull a mark far out, and the centre too.", "The shares of the highest filled and the lowest empty state are means over any states that are degenerate with them. Those within 0.3 eV can differ, since a flatter band nearby can outweigh that state.", "The rest of the states lies in shells that aren't named, such as most elements' outer s, or in no orbital, as between the atoms. Most metals' empty p shells aren't projected on, so their neighbours' counts and shares take in part of that weight.", "The remaining notes are on the crystal's structure and ground state.", "Without a U, the gap in r²SCAN+rVV10 of a compound with moments on an open d shell can be several times too narrow.", "r²SCAN+rVV10 can choose the wrong magnetic order, or give one to a crystal that really has none."], "caution": "Some of these results are doubtful; see the notes after them.", "values": {"filled_shells": {"Ni 3d": {"electrons_per_atom": 8.3, "centre_eV": -1.9, "lower_mark_eV": -4.3, "upper_mark_eV": -0.5}, "C 2p": {"electrons_per_atom": 2.7, "centre_eV": -5.19, "lower_mark_eV": -9.6, "upper_mark_eV": -1.5}, "O 2p": {"electrons_per_atom": 3.7, "centre_eV": -6.58, "lower_mark_eV": -10.6, "upper_mark_eV": -3.0}, "N 2p": {"electrons_per_atom": 3.2, "centre_eV": -5.63, "lower_mark_eV": -10.6, "upper_mark_eV": -1.8}, "H 1s": {"electrons_per_atom": 0.7, "centre_eV": -5.93, "lower_mark_eV": -9.5, "upper_mark_eV": -3.6}, "Cl 3p": {"electrons_per_atom": 5.6, "centre_eV": -2.08, "lower_mark_eV": -4.1, "upper_mark_eV": -0.6}}, "shares_within_0.3_eV_of_the_valence_band_top_percent": {"Cl 3p": 71, "Ni 3d": 25, "C 2p": 2, "the rest": 1}, "shares_within_0.3_eV_of_the_conduction_band_bottom_percent": {"N 2p": 40, "C 2p": 38, "O 2p": 16, "Ni 3d": 3, "Cl 3p": 1, "the rest": 2}, "shares_of_the_highest_filled_state_percent": {"Cl 3p": 72, "Ni 3d": 24, "C 2p": 3}, "shares_of_the_lowest_empty_state_percent": {"N 2p": 40, "C 2p": 39, "O 2p": 17, "Cl 3p": 1, "the rest": 2}}, "structure": {"cell": {"a": 3.496, "b": 8.856, "c": 11.833, "beta": 95.26}, "sites": [["Ni", "2a", 0, 0, 0], ["C", "4g", 0.0283, 0.249, 0.1908], ["C", "4g", 0.0378, 0.4847, 0.6917], ["C", "4g", 0.0674, 0.3854, 0.131], ["O", "2e", 0, 0.02, 0.25], ["N", "4g", 0.0391, 0.1066, 0.157], ["H", "4g", 0.072, 0.3763, 0.6514], ["H", "4g", 0.1258, 0.3835, 0.043], ["Cl", "4g", 0.4848, 0.1646, 0.9375]], "relaxed_in": "r²SCAN+rVV10", "starting_structure": "a measured one from the Crystallography Open Database"}, "ground_state": {"method": "r²SCAN+rVV10", "program": "our DFT code", "energy_above_hull_meV_per_atom": 385, "magnetic_order": "antiferromagnetic"}, "notes_on_the_results": {"notes": ["What a shell has below the lowest energy that is counted, as in the 2s bands of N, O and F, is left out, so its count can be short. That limit may run through a band here, so the marks and centres of O 2p and N 2p may depend on it."]}, "run_times": {"this_property": ["Our DFT code, r²SCAN+rVV10 single point with density of states (32 atoms, 63 k-points, 560-point k-mesh for the density of states, spin-polarised): 2.3 min on 16 vCPUs (AMD EPYC)."]}}